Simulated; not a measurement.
{"material": "MoTeSe on WS₂", "family": "stacked monolayers of transition-metal dichalcogenides", "design": {"first": "WS2", "second": "MoTeSe"}, "what": "The band offsets of one monolayer on another. The barrier for an electron is the second sheet's conduction edge less the first's, and for a hole the first's valence edge less the second's. Where a sheet's two faces are of different elements, the one named last faces the other sheet. A polar sheet's free structure may be given either way up. No sheet's stability was tested. Structures are Cartesian, in Å.", "method": "Each free sheet is relaxed in r²SCAN+rVV10 within its structure type, after a rough relaxation in PBEsol. Its band edges against the vacuum are HSE06's, with r²SCAN's shift by spin–orbit coupling. A slightly strained common cell, relaxed in r²SCAN+rVV10, adds the dipole that joining makes. It stands for a twisted or incommensurate stack, on which the spacing and binding depend. The sheets' mixing of states and screening of each other are left out, as are excitons, and an alloy is one ordered cell. All is in VASP, without spin polarisation.", "check_against_measurements": {"summary": "Five measured barriers for electrons, all between dichalcogenides of Mo, W or Pt, were missed by 0.07 eV on average, and the difference between two that share a sheet by 0.13 eV, against 0.29 for predicting no change. Three are differences of excitons' energies that neglect their binding, so are probably too small (Baranowski 2017, Catanzaro 2023, Zhao 2024), one is converted from a valence offset (Li 2021, with Goryca 2019's gaps), and the only one from tunnelling spectra was missed by 0.26 eV (Zhang 2025). No polar sheet, no sheet of Zr, Hf or Pd, and no gap or binding energy was checked.", "properties": {"barrier for electrons": {"bar": "missed, with only five measured junctions and four independent changes, where it asks for six of each (their error in a change was 0.13 eV, against 0.29 for predicting none)", "least_change_taken_as_resolved": "0.3 eV"}}, "failed": {"barrier for holes": "an error in a change of 1.12 eV, against a bar of 0.35 and 1.07 for predicting no change, mostly through three doubtful measurements among nine"}}, "caution": "Some of these results are doubtful; see the notes after them.", "first": {"name": "WS2", "formula": "WS2", "structure_type": "trigonal prisms, like MoS₂", "edges_against_the_facing_vacuum_eV": {"r2SCAN": {"valence": -5.894, "conduction": -3.929}, "HSE06": {"valence": -6.093, "conduction": -3.777}, "HSE06_with_spin_orbit_shift": {"valence": -5.878, "conduction": -3.834}}, "edges_in_this_cell's_zone": ["K", "K"], "gap_eV": 2.044, "least_direct_gap_eV": 2.044, "vacuum_rise_from_far_to_facing_side_eV": -0.0, "before_relaxing": {"symbols": ["S", "W", "S"], "cell": [[3.1702, 0.0, 0.0], [-1.5851, 2.745474, 0.0], [0.0, 0.0, 17.166287]], "positions": [[0.0, 1.830316, 7.0], [0.0, 0.0, 8.583144], [0.0, 1.830316, 10.166287]]}, "relaxed": {"symbols": ["S", "W", "S"], "cell": [[3.173337, 0.0, 0.0], [-1.586668, 2.74819, 0.0], [0.0, 0.0, 17.126216]], "positions": [[-0.0, 1.832127, 7.0], [-0.0, 0.0, 8.563108], [-0.0, 1.832127, 10.126216]]}}, "second": {"name": "MoTeSe", "formula": "MoTeSe", "structure_type": "trigonal prisms, like MoS₂", "edges_against_the_facing_vacuum_eV": {"r2SCAN": {"valence": -5.721, "conduction": -4.343}, "HSE06": {"valence": -5.924, "conduction": -4.208}, "HSE06_with_spin_orbit_shift": {"valence": -5.808, "conduction": -4.215}}, "edges_in_this_cell's_zone": ["K", "K"], "gap_eV": 1.592, "least_direct_gap_eV": 1.592, "vacuum_rise_from_far_to_facing_side_eV": 0.82, "before_relaxing": {"symbols": ["Se", "Mo", "Te"], "cell": [[3.3536, 0.0, 0.0], [-1.6768, 2.904303, 0.0], [0.0, 0.0, 17.613473]], "positions": [[-0.0, 1.936202, 7.0], [0.0, 0.0, 8.674731], [-0.0, 1.936202, 10.613473]]}, "relaxed": {"symbols": ["Se", "Mo", "Te"], "cell": [[3.423682, 0.0, 0.0], [-1.711841, 2.964995, 0.0], [0.0, 0.0, 17.458476]], "positions": [[-0.0, 1.976664, 7.0], [-0.0, 0.0, 8.606471], [-0.0, 1.976664, 10.458476]]}}, "alignment": "type I, with both carriers lowest in MoTeSe", "barriers_from_first_into_second_eV": {"electron": -0.367, "hole": -0.085}, "stack": {"principal_strains": [[-0.005, -0.005], [0.005, 0.005]], "spacing_A": 3.46, "rigid_binding_meV_per_A2": 17.62, "rise_of_second_sheet_by_the_dipole_eV": 0.015, "before_relaxing": {"symbols": ["S", "W", "S", "S", "W", "S", "S", "W", "S", "S", "W", "S", "S", "W", "S", "S", "W", "S", "S", "W", "S", "S", "W", "S", "S", "W", "S", "S", "W", "S", "S", "W", "S", "S", "W", "S", "S", "W", "S", "S", "W", "S", "S", "W", "S", "S", "W", "S", "S", "W", "S", "S", "W", "S", "S", "W", "S", "Se", "Mo", "Te", "Se", "Mo", "Te", "Se", "Mo", "Te", "Se", "Mo", "Te", "Se", "Mo", "Te", "Se", "Mo", "Te", "Se", "Mo", "Te", "Se", "Mo", "Te", "Se", "Mo", "Te", "Se", "Mo", "Te", "Se", "Mo", "Te", "Se", "Mo", "Te", "Se", "Mo", "Te", "Se", "Mo", "Te", "Se", "Mo", "Te", "Se", "Mo", "Te"], "cell": [[13.763661, 0.0, 0.0], [6.881831, 11.919682, 0.0], [0.0, 0.0, 23.923692]], "positions": [[12.314854, 3.345875, 7.0], [14.125863, 3.136758, 8.563108], [12.314854, 3.345875, 10.126216], [9.417241, 2.091172, 7.0], [11.22825, 1.882055, 8.563108], [9.417241, 2.091172, 10.126216], [6.519629, 0.836469, 7.0], [8.330637, 0.627352, 8.563108], [6.519629, 0.836469, 10.126216], [15.574669, 7.737337, 7.0], [17.385677, 7.52822, 8.563108], [15.574669, 7.737337, 10.126216], [12.677056, 6.482634, 7.0], [14.488064, 6.273517, 8.563108], [12.677056, 6.482634, 10.126216], [9.779443, 5.22793, 7.0], [11.590452, 5.018813, 8.563108], [9.779443, 5.22793, 10.126216], [6.88183, 3.973227, 7.0], [8.692839, 3.76411, 8.563108], [6.88183, 3.973227, 10.126216], [3.984217, 2.718524, 7.0], [5.795226, 2.509407, 8.563108], [3.984217, 2.718524, 10.126216], [1.086604, 1.46382, 7.0], [2.897613, 1.254703, 8.563108], [1.086604, 1.46382, 10.126216], [11.952653, 0.209117, 7.0], [0.0, 0.0, 8.563108], [11.952653, 0.209117, 10.126216], [15.936871, 10.874096, 7.0], [17.747879, 10.664979, 8.563108], [15.936871, 10.874096, 10.126216], [13.039258, 9.619392, 7.0], [14.850266, 9.410275, 8.563108], [13.039258, 9.619392, 10.126216], [10.141645, 8.364689, 7.0], [11.952653, 8.155572, 8.563108], [10.141645, 8.364689, 10.126216], [7.244032, 7.109985, 7.0], [9.05504, 6.900869, 8.563108], [7.244032, 7.109985, 10.126216], [4.346419, 5.855282, 7.0], [6.157427, 5.646165, 8.563108], [4.346419, 5.855282, 10.126216], [15.212467, 4.600579, 7.0], [3.259815, 4.391462, 8.563108], [15.212467, 4.600579, 10.126216], [10.503846, 11.501447, 7.0], [12.314855, 11.29233, 8.563108], [10.503846, 11.501447, 10.126216], [7.606234, 10.246744, 7.0], [9.417242, 10.037627, 8.563108], [7.606234, 10.246744, 10.126216], [18.472282, 8.992041, 7.0], [6.519629, 8.782924, 8.563108], [18.472282, 8.992041, 10.126216], [7.191831, 8.116454, 13.465216], [5.471373, 9.109761, 15.071687], [7.191831, 8.116454, 16.923692], [10.632747, 8.116454, 13.465216], [8.912288, 9.109761, 15.071687], [10.632747, 8.116454, 16.923692], [14.073662, 8.116454, 13.465216], [12.353204, 9.109761, 15.071687], [14.073662, 8.116454, 16.923692], [17.514577, 8.116454, 13.465216], [15.794119, 9.109761, 15.071687], [17.514577, 8.116454, 16.923692], [5.471374, 5.136534, 13.465216], [3.750915, 6.129841, 15.071687], [5.471374, 5.136534, 16.923692], [8.912289, 5.136534, 13.465216], [7.191831, 6.129841, 15.071687], [8.912289, 5.136534, 16.923692], [12.353204, 5.136534, 13.465216], [10.632746, 6.129841, 15.071687], [12.353204, 5.136534, 16.923692], [15.794119, 5.136534, 13.465216], [14.073661, 6.129841, 15.071687], [15.794119, 5.136534, 16.923692], [3.750916, 2.156613, 13.465216], [2.030458, 3.14992, 15.071687], [3.750916, 2.156613, 16.923692], [7.191831, 2.156613, 13.465216], [5.471373, 3.14992, 15.071687], [7.191831, 2.156613, 16.923692], [10.632746, 2.156613, 13.465216], [8.912288, 3.14992, 15.071687], [10.632746, 2.156613, 16.923692], [14.073662, 2.156613, 13.465216], [12.353204, 3.14992, 15.071687], [14.073662, 2.156613, 16.923692], [8.912289, 11.096375, 13.465216], [0.31, 0.17, 15.071687], [8.912289, 11.096375, 16.923692], [12.353204, 11.096375, 13.465216], [3.750915, 0.17, 15.071687], [12.353204, 11.096375, 16.923692], [15.79412, 11.096375, 13.465216], [7.191831, 0.17, 15.071687], [15.79412, 11.096375, 16.923692], [19.235035, 11.096375, 13.465216], [10.632746, 0.17, 15.071687], [19.235035, 11.096375, 16.923692]]}, "relaxed": {"symbols": ["S", "W", "S", "S", "W", "S", "S", "W", "S", "S", "W", "S", "S", "W", "S", "S", "W", "S", "S", "W", "S", "S", "W", "S", "S", "W", "S", "S", "W", "S", "S", "W", "S", "S", "W", "S", "S", "W", "S", "S", "W", "S", "S", "W", "S", "S", "W", "S", "S", "W", "S", "S", "W", "S", "S", "W", "S", "Se", "Mo", "Te", "Se", "Mo", "Te", "Se", "Mo", "Te", "Se", "Mo", "Te", "Se", "Mo", "Te", "Se", "Mo", "Te", "Se", "Mo", "Te", "Se", "Mo", "Te", "Se", "Mo", "Te", "Se", "Mo", "Te", "Se", "Mo", "Te", "Se", "Mo", "Te", "Se", "Mo", "Te", "Se", "Mo", "Te", "Se", "Mo", "Te", "Se", "Mo", "Te"], "cell": [[13.763661, 0.0, 0.0], [6.881831, 11.919682, 0.0], [0.0, 0.0, 24.047528]], "positions": [[12.314641, 3.345282, 7.00164], [14.125567, 3.135418, 8.569724], [12.314692, 3.345358, 10.14266], [9.416575, 2.091551, 7.000595], [11.227439, 1.88311, 8.570131], [9.414422, 2.09099, 10.139343], [6.519885, 0.836951, 7.000665], [8.329836, 0.627289, 8.569434], [6.518368, 0.834902, 10.140829], [15.574854, 7.736348, 7.00092], [17.386003, 7.528653, 8.570205], [15.576294, 7.735965, 10.140703], [12.676214, 6.483017, 7.000842], [14.487676, 6.273566, 8.570436], [12.676092, 6.484857, 10.13998], [9.779031, 5.227881, 7.000184], [11.591425, 5.018787, 8.569875], [9.783243, 5.227751, 10.136795], [6.881864, 3.973146, 7.001954], [8.692771, 3.764311, 8.570266], [6.882027, 3.97385, 10.14133], [3.984761, 2.718866, 7.0], [5.796028, 2.509409, 8.570033], [3.985553, 2.722218, 10.134201], [1.087627, 1.463193, 7.000744], [2.898688, 1.254595, 8.569664], [1.089692, 1.461636, 10.138018], [11.952541, 0.210202, 7.000812], [-0.000155, -0.000286, 8.570844], [11.951004, 0.213547, 10.138621], [15.936345, 10.874034, 7.000333], [17.748893, 10.66553, 8.569216], [15.938082, 10.872474, 10.132141], [13.039946, 9.619949, 7.000936], [14.850214, 9.409178, 8.569603], [13.03964, 9.619866, 10.141185], [10.141796, 8.364296, 7.000555], [11.952573, 8.156257, 8.569811], [10.138883, 8.366451, 10.134075], [7.244183, 7.109312, 7.000431], [9.055152, 6.9003, 8.568781], [7.244261, 7.105738, 10.137944], [4.346562, 5.854963, 7.000611], [6.156784, 5.645593, 8.570007], [4.345108, 5.857148, 10.140491], [15.212621, 4.601074, 7.000798], [3.259374, 4.392584, 8.569028], [15.209804, 4.597612, 10.136136], [10.503398, 11.502055, 7.001565], [12.314922, 11.292241, 8.570249], [10.505348, 11.502018, 10.141945], [7.605304, 10.246177, 7.001098], [9.416246, 10.038634, 8.569987], [7.604132, 10.245183, 10.141222], [18.47306, 8.992262, 7.001405], [6.519788, 8.782193, 8.570365], [18.474075, 8.993013, 10.140417], [7.191145, 8.119359, 13.599111], [5.470981, 9.109661, 15.201414], [7.192043, 8.116358, 17.04732], [10.635871, 8.115201, 13.603244], [8.912355, 9.110116, 15.200603], [10.63276, 8.116312, 17.047463], [14.072195, 8.116835, 13.596242], [12.353814, 9.110105, 15.201298], [14.073885, 8.116355, 17.047061], [17.513724, 8.114599, 13.597002], [15.79386, 9.109288, 15.200621], [17.514599, 8.116428, 17.047278], [5.472158, 5.136492, 13.597048], [3.751478, 6.129865, 15.20177], [5.471551, 5.136378, 17.047228], [8.908767, 5.136555, 13.6003], [7.191547, 6.13023, 15.201114], [8.912498, 5.136463, 17.047304], [12.35237, 5.134176, 13.596805], [10.632698, 6.129306, 15.200935], [12.353262, 5.136641, 17.047241], [15.797452, 5.139168, 13.601112], [14.073411, 6.130054, 15.200033], [15.794139, 5.136262, 17.047328], [3.749592, 2.152763, 13.602599], [2.030192, 3.15009, 15.200723], [3.75096, 2.156707, 17.047435], [7.192659, 2.156989, 13.596476], [5.471605, 3.149924, 15.200285], [7.191889, 2.156538, 17.047078], [10.635995, 2.157209, 13.597501], [8.912322, 3.149609, 15.200456], [10.632733, 2.156347, 17.047297], [14.070423, 2.159358, 13.59879], [12.353121, 3.150159, 15.202361], [14.074041, 2.156489, 17.04729], [8.913186, 11.097171, 13.596535], [0.310081, 0.17004, 15.199919], [8.912319, 11.096161, 17.047127], [12.352496, 11.097154, 13.595668], [3.7508, 0.169331, 15.201875], [12.353391, 11.096277, 17.047294], [15.792966, 11.098219, 13.605056], [7.191214, 0.170583, 15.201289], [15.794324, 11.096248, 17.047528], [19.235648, 11.093108, 13.598398], [10.633331, 0.170157, 15.20088], [19.235086, 11.096422, 17.047187]]}}, "notes_on_the_results": {"warnings": ["One barrier is too near zero for this method to settle the type of alignment."]}, "run_times": ["r²SCAN+rVV10 relaxation of a free sheet in VASP, on 10×10 k-points (3 atoms): 177 s on 16 vCPUs (AMD EPYC).", "r²SCAN and HSE06 bands of a free sheet in VASP, on 18×18 k-points, 2 runs (3 atoms): 312 to 328 s each on 16 vCPUs (AMD EPYC, Intel Xeon).", "r²SCAN bands of a free sheet with spin–orbit coupling in VASP, on 36×36 k-points, 2 runs (3 atoms): 400 to 416 s each on 16 vCPUs (AMD EPYC, Intel Xeon).", "r²SCAN+rVV10 relaxation of a free sheet in VASP, on 9×9 k-points (3 atoms): 276 s on 16 vCPUs (Intel Xeon).", "r²SCAN+rVV10 search for the stack's spacing in VASP, on 2×2 k-points (105 atoms): 3,159 s on 60 vCPUs (AMD EPYC).", "r²SCAN+rVV10 relaxation of the stack in VASP, on 2×2 k-points (105 atoms): 2,617 s on 60 vCPUs (AMD EPYC).", "r²SCAN+rVV10 energy and dipole of the stack in VASP, on 2×2 k-points (105 atoms): 3,404 s on 60 vCPUs (Intel Xeon).", "r²SCAN+rVV10 energy and dipole of the stack's lower sheet in VASP, on 2×2 k-points (57 atoms): 911 s on 60 vCPUs (AMD EPYC).", "r²SCAN+rVV10 energy and dipole of the stack's upper sheet in VASP, on 2×2 k-points (48 atoms): 790 s on 60 vCPUs (AMD EPYC)."]}